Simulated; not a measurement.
{"formula": "TiTaPdPt", "space_group": "P4mm", "property": "relaxed structure and formation energy", "method": {"name": "r²SCAN", "program": "dft", "known_error": "On alloys and other crystals with few anions or none in our tests, it missed measured formation enthalpies by 0.05 eV per atom and volumes by 1.5% on average. Its competing phases and elements may have used any of our builds. Put on one zero, their energies agreed within 0.13 meV per atom in nine of ten, but about one magnetic run in fifty ended in another state."}, "notes": ["A learned potential took the relaxation's first steps, and DFT finished it. No distortion of lower symmetry was looked for, except any that an order of spins or orbitals brings, so the crystal may be unstable against one.", "The values with spin–orbit coupling rest on a further run, with no atom moved. All the others leave it out.", "The hull is built from a list of measured and predicted phases of these elements, in the same method. Most of those were relaxed by a learned potential and then loosely by DFT, which in a few left the potential's cell as it was.", "In our tests the cohesive energies of 22 transition metals missed by 0.4 eV per atom on average, and a compound carries its elements' errors in proportion.", "The states at the Fermi level are averaged over about 0.1 eV.", "Our list of phases has no other structure of this formula, so none was compared."], "structure": {"cell": {"a": 3.266, "c": 6.032}, "sites": [["Ti", "1a", 0, 0, 0], ["Ta", "1b", 0.5, 0.5, 0.2918], ["Pd", "1a", 0, 0, 0.5166], ["Pt", "1b", 0.5, 0.5, 0.794]], "relaxed_in": "r²SCAN", "before_relaxation": {"source": "a calculated one from the Alexandria database", "space_group": "P4mm", "cell": {"a": 3.297, "c": 6.025}, "sites": [["Ti", "1a", 0, 0, 0], ["Ta", "1b", 0.5, 0.5, 0.2897], ["Pd", "1a", 0, 0, 0.5147], ["Pt", "1b", 0.5, 0.5, 0.7944]]}}, "values": {"formation_energy_eV_per_atom": -0.606, "energy_above_hull_meV_per_atom": 102, "cohesive_energy_eV_per_atom": 6.21, "band_gap_eV": 0.0, "states_at_fermi_level_per_eV_per_atom": 0.51, "unenhanced_sommerfeld_coefficient_mJ_per_K2_per_mol_of_atoms": 1.2, "density_g_per_cm3": 13.68, "volume_Å3_per_atom": 16.09, "magnetic_order": "none", "formation_energy_with_spin_orbit_eV_per_atom": -0.598, "band_gap_with_spin_orbit_eV": 0.0, "states_at_fermi_level_with_spin_orbit_per_eV_per_atom": 0.51, "dimensions_of_bonding": 3, "is_polar": true, "nearest_neighbours_Å": {"Ti–Pt": 2.62, "Ta–Pd": 2.68}, "neighbours": {"Ti": "4 Pt at 2.62 Å, 4 Ta at 2.90 Å, 2 Pd at 2.92 and 3.12 Å and 4 Ti at 3.27 Å", "Ta": "4 Pd at 2.68 Å, 4 Ti at 2.90 Å, 2 Pt at 3.00 and 3.03 Å and 4 Ta at 3.27 Å", "Pd": "4 Ta at 2.68 Å, 4 Pt at 2.85 Å and 2 Ti at 2.92 and 3.12 Å", "Pt": "4 Ti at 2.62 Å, 4 Pd at 2.85 Å and 2 Ta at 3.00 and 3.03 Å"}, "shortest_distances_of_other_pairs_Å": {"Pd–Pd": 3.27, "Pt–Pt": 3.27}, "lowest_mixture_of_other_formulas": [{"formula": "TiPd3", "space_group": "P6_3/mmc", "share_of_atoms": 0.333, "formation_energy_eV_per_atom": -0.658, "structure_is_from": "the Materials Project"}, {"formula": "Ta3Pt", "space_group": "Pm-3n", "share_of_atoms": 0.333, "formation_energy_eV_per_atom": -0.46, "structure_is_by_analogy": true}, {"formula": "TiPt", "space_group": "P2_1/m", "share_of_atoms": 0.333, "formation_energy_eV_per_atom": -1.005, "structure_is_by_analogy": true}], "energy_above_that_mixture_meV_per_atom": 102}, "notes_on_the_results": {"notes": ["The formation energy is relative to ω-Ti (lower in r²SCAN than its usual form), bcc Ta, fcc Pd (ferromagnetic in r²SCAN, unlike the real metal; the moments lower that metal by about 10 meV per Pd atom) and fcc Pt.", "No lower state came from starting with parallel or opposed spins."]}, "run_times": {"relaxation_and_ground_state": ["The learned potential PET-MAD, first guess at the structure, which DFT may not use (4 atoms): 14 s on 4 vCPUs (AMD EPYC).", "r²SCAN single point, 10 runs: from 8 s (4 atoms, 486 k-points, spin-polarised, light settings) to 42 s (8 atoms, 256 k-points, spin-polarised, light settings) on 4 vCPUs, summing to 3.0 min.", "r²SCAN relaxation (4 atoms, 576 k-points, 5 steps): 17 s on 4 vCPUs (Intel Xeon).", "r²SCAN relaxation (4 atoms, 3,200 k-points, 6 steps): 15 s on 16 vCPUs (Intel Xeon).", "r²SCAN single point with band energies (4 atoms, 648 k-points, bands at 306 k-points): 21 s on 4 vCPUs (Intel Xeon).", "r²SCAN single point with density of states (4 atoms, 2,250 k-points): 31 s on 4 vCPUs (Intel Xeon).", "r²SCAN+SOC single point with density of states (4 atoms, 2,250 k-points): 24 s on 16 vCPUs (Intel Xeon).", "Together these used 28 vCPU-minutes."]}}